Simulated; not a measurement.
{"formula": "NaVH3BP2O10", "space_group": "C2/c", "property": "altermagnetism and spin splitting", "method": {"name": "r²SCAN+U (U = 1 eV on V)", "program": "dft", "known_error": "Its classing of a given order agreed with a second analysis for all 137 antiferromagnets in our tests, and r²SCAN overstated the largest splitting by 40% in the one metal that we set against photoemission (Yang et al., arXiv:2405.12575)."}, "notes": ["These values belong to the calculated collinear order, which may well not be the real one, and another order would have others.", "A mean splitting is over a k-mesh with points where symmetry allows no splitting, which in our tests made it typically 5% too low, and can hide most of a small one.", "The remaining notes are on the crystal's structure and ground state.", "In our tests on oxides, the gap in r²SCAN with a U missed measured ones by 0.5 eV on average, and was about as often too wide as too narrow.", "r²SCAN+U can choose the wrong magnetic order, or give one to a crystal that really has none."], "values": {"is_altermagnet": true, "largest_spin_moment_within_a_sphere_μB": 1.56, "wave_type": "d", "mean_splitting_in_the_top_1_eV_of_filled_states_eV": 0.008, "mean_splitting_in_the_bottom_1_eV_of_empty_states_eV": 0.002, "largest_splitting_in_those_filled_states_eV": 0.049, "is_clearly_below_other_sorts_of_order": false, "best_other_order_less_best_altermagnet_meV_per_magnetic_atom": 0.0}, "structure": {"cell": {"a": 10.396, "b": 8.25, "c": 9.13, "beta": 116.09}, "sites": [["Na", "4e", 0, 0.1338, 0.25], ["V", "4c", 0.25, 0.25, 0], ["H", "4d", 0.25, 0.25, 0.5], ["H", "8f", -0.0146, 0.3251, 0.9233], ["B", "4e", 0, 0.5263, 0.25], ["P", "8f", 0.2217, 0.0687, 0.6758], ["O", "8f", 0.0588, 0.3759, 0.8998], ["O", "8f", 0.1122, 0.4182, 0.2511], ["O", "8f", 0.1613, 0.197, 0.5386], ["O", "8f", 0.171, 0.102, 0.1115], ["O", "8f", 0.1721, 0.1047, 0.8063]], "relaxed_in": "r²SCAN+U (U = 1 eV on V)", "starting_structure": "a measured one from the Crystallography Open Database"}, "ground_state": {"method": "r²SCAN+U", "program": "dft", "energy_above_hull_meV_per_atom": 0, "magnetic_order": "antiferromagnetic"}, "notes_on_the_results": {"notes": ["In the calculated order, spins are opposed in all of the V–V pairs at 5.20 Å and in all at 6.15 Å. The real crystal's pattern can be another.", "It is an altermagnet, of d-wave type. No translation or inversion takes one spin's atoms to the other's, but a twofold rotation does. So the two spins' bands are split, with a sign that changes across two surfaces through Γ. Of the orders that were searched, the best that isn't an altermagnet lies within 0.5 meV per V of it, which is too close to rank. That compares the best order of each sort on the structure and k-points of the search's rougher runs, and so leaves out what each gains by relaxing. An order that alternates from cell to cell is no altermagnet. For each of the 5 distinct ways to double the cell, the one that is most like this order was also run, with no atom moved from this order's own relaxed structure. The lowest of those, which alternates across the (1 1 −1) planes, lies within 0.5 meV per V of it, which is too close to rank. The energy that is given for the best other order counts the lowest of the doubled cells too.", "The splittings leave out spin–orbit coupling, and are between each band and the same band of the other spin at its k-point. The largest splitting found in the top 1 eV of the filled states is 0.049 eV, between −0.06 and −0.01 eV from the valence top, at the zone-boundary point k = (0.5, 0.5, 0). Bands are paired in order of energy, which understates a splitting where they cross. Here k is in the reciprocal axes of the conventional cell."]}, "run_times": {"this_property": ["r²SCAN+U single point, 6 runs (spin-polarised): from 16 s (36 atoms, 72 k-points) to 69 s (72 atoms, 36 k-points) on 16 vCPUs (AMD EPYC), summing to 4.0 min."]}}